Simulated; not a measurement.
{"formula": "ErMn4Al8", "space_group": "I4/mmm", "property": "phonon-limited electrical resistivity", "method": {"name": "An attempt at harmonic phonons and their coupling to each spin's electrons by linear response in PBEsol, without spin–orbit coupling, and then at the Boltzmann equation with the spins held as they came out, whose result our own script scales to the converged plasma energies", "program": "our DFT code"}, "notes": ["Magnons and disorder of the spins are left out. They add to the resistivity and mix the two spins' currents, the more so the nearer the ordering temperature is, which isn't calculated here. The 4f electrons of Er are held in the core, so their moments neither scatter the carriers here nor count in telling which spin is the majority.", "These numbers are for spins that are held in order, which can itself make directions differ. If the real crystal orders only below 300 K, or not at all, then at 300 K its current isn't polarised, and any disordered moments may scatter more than the phonons do.", "It's in PBEsol since we don't run r²SCAN's linear response on magnets.", "The remaining notes are on the crystal's structure and ground state.", "Er is calculated as trivalent, with its 4f electrons held in the core, so their moment and levels are left out. Its PAW file is pslibrary's, regenerated with an added f projector that was set by agreement with VASP.", "A non-collinear magnetic order, of which none was calculated, may be lower.", "r²SCAN can give a metal moments that are too large, or that the real one lacks, and can choose the wrong order."], "caution": "Some of these results are doubtful; see the notes after them.", "values": {"resistivity_300K_microohm_cm": null}, "structure": {"cell": {"a": 8.864, "c": 5.077}, "sites": [["Er", "2a", 0, 0, 0], ["Mn", "8f", 0.25, 0.25, 0.25], ["Al", "8i", 0.3414, 0, 0], ["Al", "8j", 0.2795, 0.5, 0]], "relaxed_in": "r²SCAN", "starting_structure": "a calculated one from the Materials Project"}, "ground_state": {"method": "r²SCAN", "program": "our DFT code", "energy_above_hull_meV_per_atom": 0, "magnetic_order_without_4f_moments": "antiferromagnetic"}, "notes_on_the_results": {"notes": ["No value is given. PBEsol loses or turns 55% of its moments, so the response would be of another state than the ground state's. Either state may be the real one.", "The run's numbers follow all the same. They may be far off.", "Our DFT code relaxed the crystal again in PBEsol, starting from the ground state's magnetic order, where its volume is 6.2% smaller. The moments within its atoms' spheres are 55% below the ground state's. Linear response gave its harmonic phonons and their coupling to each spin's electrons, on a mesh that stands for a supercell 12 Å wide.", "With the spins held as they came out, the Boltzmann equation gives a perfect crystal 48.6 μΩ cm from phonons at 300 K. The mean free path, weighted by the current, is 6.30 nm.", "Carriers, in PBEsol: those of each spin have a plasma energy of 1.65 eV and 0.24 states per eV per atom, with λ = 0.26 and λ_tr = 0.25. λ_tr counts each collision by how much it turns the current.", "The two spins conduct alike along every direction, so the current isn't polarised.", "By Drude's formula, the resistivity is scaled from the plasma energies on the Fermi surface's mesh to the converged ones. On half as many points along each axis of that mesh, it differs by 1%. For any spin that carries much of the current, the full mesh's density of states is within 3% of the converged one. The phonons' own mesh wasn't refined. At q = (0.5, 0, 0), q = (0.5, 0, 0.5), q = (0.5, 0.5, 0) and q = (0.5, 0.5, 0.5) in the reciprocal axes of the cell that is given, where a distortion would double the magnetic cell, the phonons are merely interpolated, so an instability there could be missed.", "The remaining notes are on the crystal's structure and ground state.", "Against the structure on which the magnetic orders were first compared, the lowest one's relaxation strains the crystal by up to 2.4% and shifts atoms by up to 0.04 Å."], "on_the_method": {"known_error": "It leaves out magnons and disorder of the spins, and in our tests it gave 0.24 to 0.79 times the measured resistivities of seven magnets that are ordered at 300 K, and Fe's current a polarisation of 21%, against 77% measured in a film (arXiv:2412.20531), but no crystal in those tests has 4f moments. Those runs had passed the checks that this one failed."}}, "run_times": {"this_property": ["Our DFT code, PBEsol single point (26 atoms, 24 k-points, spin-polarised): 50 s on 4 vCPUs (Intel Xeon).", "Our DFT code, PBEsol single point (26 atoms, 250 k-points, spin-polarised): 18 s on 16 vCPUs (AMD EPYC).", "Our DFT code, PBEsol relaxation (26 atoms, 90 k-points, spin-polarised, 6 steps): 2.7 min on 16 vCPUs (Intel Xeon).", "Our DFT code, PBEsol DFPT electron–phonon coupling with its ground state and Boltzmann resistivity (26 atoms, 108 k-points, 4-point q-mesh, 2,048-point fine k- and q-mesh, spin-polarised): 67 min on 60 vCPUs (Intel Xeon).", "Together these used 68 vCPU-hours."]}}